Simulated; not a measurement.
{"formula": "La3CuSiS7", "space_group": "P6_3", "property": "point defect", "of": {"defect": "Mg on La's site"}, "method": {"name": "r²SCAN supercell at one k-point, searched from several starting structures in PBEsol, corrected for its size, and set against HSE06's band edges", "program": "VASP 6.6.1, with our DFT code for the band edges and the permittivity, and pydefect 0.10.1 for the correction", "known_error": "Twenty-four acceptors' levels were 0.26 eV from measured ones on average, and mostly too deep, and localised holes were up to 0.8 eV too deep; formation energies were 0.5 eV off for Schottky and Frenkel pairs, nearly all in halides, and a like calculation of neutral oxygen vacancies was 0.8 eV off."}, "notes": ["Charges from +3 to −1 were calculated, in a supercell of 48 atoms whose images lie 10.4 Å apart. There, at one mean-value k-point, away from Γ, VASP relaxed 16 defect structures with PBEsol, and then, with r²SCAN, the best at each charge that the defect held. A relaxation stops, often at its first step in the second functional, once it is predicted to gain under 4 meV more in the first or 8 meV in the second, and that gain is counted. One that runs out of steps may have up to 50 meV left. The size correction (after Kumagai and Oba) uses a static permittivity of 14.1 to 15.8 by axis.", "The remaining notes are on the crystal's structure and ground state.", "r²SCAN puts Cu's and Ag's filled d levels too high, so such a compound's gap is typically 0.6 to 1.1 eV too narrow, and can close."], "caution": "Some of these results are doubtful; see the notes after them.", "structure": {"cell": {"a": 10.358, "c": 5.851}, "sites": [["La", "6c", 0.1233, 0.3568, 0], ["Cu", "2a", 0, 0, 0.0223], ["Si", "2b", "1/3", "2/3", 0.4138], ["S", "2b", "1/3", "2/3", 0.7732], ["S", "6c", 0.0843, 0.2466, 0.5135], ["S", "6c", 0.1161, 0.5899, 0.2752]], "relaxed_in": "r²SCAN", "starting_structure": "a calculated one from the Materials Project"}, "values": {"host_band_gap_eV": 2.67, "stable_charges": [1, 0, -1], "further_charges_may_be_stable": true, "transition_levels": [{"charges": "+1/0", "above_valence_band_eV": null, "below_conduction_band_eV": null}, {"charges": "0/-1", "above_valence_band_eV": 0.61, "below_conduction_band_eV": 2.06, "kind": "hole localised at the defect"}], "formation_energy_with_fermi_level_at_valence_band_top_eV": {"+1": 1.49, "0": 1.7, "-1": 2.31}, "formation_energy_with_fermi_level_in_mid_gap_eV": 0.98, "growth_for_these_energies": {"favours_the_defect": "most", "chemical_potentials_from_elements_at_0_K_eV": {"Mg": -3.35, "La": -6.55}, "in_equilibrium_with": ["elemental S", "solid CuS from the Materials Project", "solid MgS from the Materials Project", "solid Mg₂SiS₄ from the Materials Project"]}, "unpaired_electrons": {"+1": 0, "0": 1, "-1": 0}, "capture_of_a_carrier": {"charge_before": 0, "captures": "electron", "zero_phonon_line_eV": 2.06, "relaxation_energy_eV": 0.37, "mean_phonon_energy_meV": 23, "huang_rhys_factor": 15.7, "classical_barrier_to_nonradiative_capture_eV": 1.94, "emission_peak_if_radiative_eV": 1.69, "emission_width_at_300_K_eV": 0.34}}, "ground_state": {"method": "r²SCAN", "program": "our DFT code", "energy_above_hull_meV_per_atom": 0, "magnetic_order": "none"}, "notes_on_the_results": {"notes": ["Aligned by the mean electrostatic potential, HSE06's valence-band top lies 0.49 eV below r²SCAN's, and its conduction-band bottom 0.14 eV above r²SCAN's, whose gap is 2.04 eV with the supercell's settings. Unless it is said below, a deep level stays put while those edges move, so its depth changes by that edge's shift.", "The level (+1/0) isn't settled, since if the localised hole comes out too deep, it comes out too near the valence band. The crossing (+1/−1) doesn't depend on that, and lies 0.41 eV above the valence-band top. At the level (0/−1) the hole is localised on a single Cu (one with 3 S neighbours). Its energy is taken from the orbital that it empties, in the distorted cell with that orbital filled, since r²SCAN would spread it out, and moves with the valence-band top from r²SCAN to HSE06.", "At a charge of −1, it has 5 S at 2.54 to 2.72 Å and 1 Cu at 3.03 Å, where La had 8 S at 2.88 to 3.17 Å and 1 Cu at 3.25 Å (of which 3 S are now 3.65 to 3.86 Å away), and lies 0.8 Å off the site. At a charge of +1, it has 6 S at 2.44 to 3.07 Å and 1 Cu at 3.37 Å, where La had 8 S at 2.88 to 3.17 Å and 1 Cu at 3.25 Å (of which 2 S are now 3.45 to 3.51 Å away), and lies 0.7 Å off the site, and one S atom has moved 1.4 Å towards the defect's site, and two S have formed a bond of 2.12 Å. At a charge of 0 the defect has the localised hole. 54% of its orbital is on one Cu, with 28% in all on three S nearby. The Cu's 3 bonds to S, of 2.25 Å, change by between −0.06 and +0.02 Å.", "At a charge of 0 the defect can capture an electron from the conduction-band bottom, which frees 2.06 eV. The atoms then move, by 2.9 amu^½ Å in mass-weighted distance, and give 0.37 eV to phonons, so the emission peaks at 1.69 eV. Of that relaxation, 0.14 eV is the correction for the cell's size, mostly for the ions' polarisation beyond it. The motion and its forces are only those within the cell. By the forces that set off that motion, the phonons' mean energy is 23 meV, and so the Huang–Rhys factor is 16. That makes the band 0.22 eV wide at half its height in the cold, and 0.34 eV at 300 K. The two states' parabolas cross 1.9 eV up, which is the classical barrier to capture without light. Any error in HSE06's gap passes into these energies. Stiff modes rule the phonons' mean energy, so the Huang–Rhys factor is a lower bound. In our tests in GaN, this method's emission peaks were 0.15 to 0.9 eV too low.", "Much of the conduction-band bottom lies on La, whose 4f levels r²SCAN misplaces, so the defect's levels are less sure than usual.", "These further numbers aren't settled. A state at a charge of +2 isn't counted, since this method can't put a further, loosely held hole on the same footing as the trapped first one. If it is counted, then by r²SCAN's own states, at +3, +2, +1, 0 and −1, without the trapped one, (+2/+1) lies 0.37 eV above the valence-band top.", "By this method a hole also traps itself in the perfect crystal, by perhaps 0.19 eV, so no more than the rest of its depth binds it to the defect.", "These numbers aren't settled, and are only for information. Counted from the valence-band top, the runs put the level (+1/0) at 0.21 eV.", "With the Fermi level less than 0.36 eV below the conduction-band bottom its energy is below zero, so it would form until it had pushed the Fermi level back.", "The charge 0 is stable by only 0.20 eV, which is within this method's error, so it may not be stable at all. This Mg has no valence electron left to give once the defect's charge is −1, so at +1 the further holes are on the host's atoms. Only the nearest neighbours are listed, so longer bonds may be left out. HSE06 often makes so wide a gap too narrow, by a few tenths of an eV or, in the widest, by over 2 eV, so levels may lie further from one edge or both than is given, and one just inside the true gap may be missed. The edges' error also passes into the formation energies of charged states, and of those with a shallow or localised carrier."]}, "run_times": {"this_property": ["Our DFT code, r²SCAN single point (24 atoms, 36 k-points): 25 s on 4 vCPUs (AMD EPYC).", "Our DFT code, HSE06 single point with band energies (24 atoms, 36 k-points, bands at 2 k-points): 3.6 min on 32 vCPUs (AMD EPYC).", "Our DFT code, r²SCAN single point with band energies (24 atoms, 45 k-points, bands at 4 k-points): 33 s on 4 vCPUs (AMD EPYC).", "Our DFT code, r²SCAN DFPT Γ-point phonons, permittivity and Born charges with their ground state (24 atoms, 45 k-points, further k-points of its own for the field's response): 2.7 min on 16 vCPUs (AMD EPYC).", "pydefect, finite-size charge corrections, 25 runs: 1 to 3 s each on 4 vCPUs, summing to 53 s.", "Its runs, timed or not, include those on the perfect crystal, and any on an element, but not those behind its hull of competing phases."]}}